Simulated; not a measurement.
{"formula": "V2NiGa", "space_group": "P4/mmm", "property": "orbital make-up of the electronic states", "method": {"name": "r²SCAN, with Löwdin's projections of the states", "program": "our DFT code", "known_error": "In our tests on 61 crystals, our DFT code and VASP agreed within 0.05 eV on a centre and 1 point on a share nine times in ten, but another choice of orbitals often changes a share by 10 to 60% of itself, and typically moves a centre by 0.1 eV, or by 0.3 for an early metal's d and 0.7 for a metal's p."}, "notes": ["Our DFT code projects the states on free atoms' orbitals, made orthogonal by Löwdin's method, and our own script averages over energy, so counts and shares are approximate.", "A shell's centre is the mean energy of the middle 80% of its filled states, over all its element's atoms, and its marks are the means around their 10% and 90% points. Its count includes its share of the bonds, so a formally empty shell has one too.", "Energies are from the Fermi level, and states are counted down to −12 eV, or −17 for V 3d, Ga 4s and Ga 4p. A shell may have gaps between its marks, so its centre is a mean and needn't be a level. Weight in a distant band can pull a mark far out, and the centre too.", "Densities of states are of both spins, and are converged to about 5%, except beside narrow peaks and in dips. Those at the Fermi level are averaged over about 0.1 eV, so beside a steep edge they take in its tail.", "The rest of the states lies in shells that aren't named, such as most elements' outer s, or in no orbital, as between the atoms. Most metals' empty p shells aren't projected on, so their neighbours' counts and shares take in part of that weight.", "The remaining notes are on the crystal's structure and ground state.", "r²SCAN can give a metal moments that are too large, or that the real one lacks, and can choose the wrong order."], "structure": {"cell": {"a": 3.545, "c": 4.069}, "sites": [["V", "2e", 0, 0.5, 0.5], ["Ni", "1a", 0, 0, 0], ["Ga", "1c", 0.5, 0.5, 0]], "relaxed_in": "r²SCAN", "starting_structure": "a calculated one from the Alexandria database"}, "values": {"filled_shells": {"V 3d": {"electrons_per_atom": 4.0, "centre_eV": -1.66, "lower_mark_eV": -3.8, "upper_mark_eV": -0.3}, "Ni 3d": {"electrons_per_atom": 8.8, "centre_eV": -2.04, "lower_mark_eV": -3.3, "upper_mark_eV": -0.7}, "Ga 4s": {"electrons_per_atom": 1.2, "centre_eV": -7.34, "lower_mark_eV": -9.1, "upper_mark_eV": -3.7}, "Ga 4p": {"electrons_per_atom": 2.7, "centre_eV": -3.3, "lower_mark_eV": -6.0, "upper_mark_eV": -1.0}}, "states_at_the_fermi_level_per_eV_per_atom": 0.92, "mean_states_per_eV_per_atom_in_ranges_from_the_fermi_level": {"−1.5 to 0 eV": 1.27, "−0.3 to 0 eV": 1.1, "0 to 0.3 eV": 0.76, "0 to 1.5 eV": 0.51}, "shares_at_the_fermi_level_percent": {"V 3d": 64, "Ni 3d": 24, "Ga 4p": 5, "the rest": 7}, "states_at_the_fermi_level_per_eV_per_atom_of_its_element": {"V 3d": 1.17, "Ni 3d": 0.88, "Ga 4s": 0.015, "Ga 4p": 0.19}}, "ground_state": {"method": "r²SCAN", "program": "our DFT code", "energy_above_hull_meV_per_atom": 12, "magnetic_order": "antiferromagnetic"}, "notes_on_the_results": {"notes": ["Within 1.5 eV of the Fermi level the density of states, per eV and atom and averaged over about 0.1 eV, is highest (1.91) at −1.45 eV. Within 1.5 eV of the Fermi level it is lowest (0.33) at +1.10 eV.", "The remaining notes are on the crystal's structure and ground state.", "Another structure of this formula, one from Alexandria in space group Immm, lies 11 meV per atom below the crystal."]}, "run_times": {"this_property": ["Our DFT code, r²SCAN single point with density of states (8 atoms, 500 k-points, 2,888-point k-mesh for the density of states, spin-polarised): 18 s on 16 vCPUs (AMD EPYC)."]}}